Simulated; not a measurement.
{"material": "amorphous Ti₆₇Si₂₁Hf₁₂ oxide", "nominal_atomic_percent": {"Hf": 4.0, "O": 66.67, "Si": 7.0, "Ti": 22.33}, "how_its_cells_were_made": "The learned potential PET-MAD-S 1.6 cooled 6 melts of about 100 atoms (starting temperature 2800 to 3300 K) at 62 to 72 K/ps, with its pressure corrected to DFT's, to 45% of their starting temperature, and then to 300 K in a few ps. VASP, in r²SCAN+rVV10 without spin, then relaxed each glass's atoms and volume at 0 K. Springs kept the hot anions from pairing. So fast a quench leaves more disorder than a real glass has, and the composition may really crystallise or unmix.", "cell": "Number 5 of 6. One cell's values scatter about the glass's.", "atoms_in_the_cell": {"Hf": 4, "O": 66, "Si": 7, "Ti": 22}, "structure": {"method": "A learned potential's quench, last relaxed in r²SCAN+rVV10 by our DFT code.", "cubic_cell_side_angstrom": 10.59, "positions_angstrom": {"Hf": [[2.03, 10.33, 7.04], [3.22, 1.09, 9.88], [3.46, 8.5, 4.84], [4.92, 1.32, 6.42]], "O": [[7.34, 3.34, 2.95], [1.0, 7.59, 9.35], [4.3, 3.15, 2.65], [10.33, 2.68, 7.28], [5.89, 8.93, 8.46], [10.54, 0.9, 1.49], [0.36, 9.59, 3.2], [2.83, 7.87, 0.97], [8.47, 4.64, 7.61], [1.35, 1.94, 10.03], [6.57, 7.25, 0.36], [7.66, 7.34, 6.23], [8.36, 2.44, 0.67], [6.79, 6.67, 3.84], [1.31, 5.34, 0.21], [8.35, 5.08, 1.21], [5.22, 3.08, 7.47], [8.7, 8.42, 8.56], [8.19, 2.22, 8.65], [8.86, 9.53, 5.4], [8.19, 8.58, 2.5], [1.58, 2.09, 3.22], [2.07, 4.16, 8.2], [6.46, 4.95, 5.86], [3.24, 1.24, 7.87], [4.71, 5.25, 3.99], [4.93, 7.25, 5.75], [1.96, 10.04, 9.21], [3.82, 10.23, 5.91], [1.75, 4.6, 3.16], [2.96, 9.82, 3.36], [5.71, 2.6, 0.85], [5.14, 0.32, 2.17], [2.78, 5.09, 5.68], [6.89, 10.01, 0.29], [5.83, 1.64, 4.6], [10.05, 8.45, 0.49], [3.43, 3.22, 10.56], [10.17, 3.6, 9.62], [10.04, 3.49, 2.32], [3.58, 5.35, 1.47], [3.64, 2.81, 5.5], [8.99, 1.56, 5.24], [6.55, 9.43, 4.23], [5.58, 0.97, 9.25], [5.66, 5.08, 0.83], [3.32, 8.29, 7.79], [2.7, 7.13, 3.55], [2.54, 0.32, 1.12], [0.17, 9.53, 7.4], [0.18, 3.4, 4.9], [6.7, 4.02, 9.51], [5.13, 8.32, 2.12], [1.69, 8.69, 5.63], [1.02, 0.98, 5.85], [10.21, 6.96, 6.84], [4.58, 5.45, 7.7], [7.53, 0.71, 2.84], [9.07, 6.17, 9.65], [9.71, 7.49, 4.22], [4.26, 9.77, 10.31], [9.66, 0.28, 9.61], [0.25, 6.67, 1.97], [6.7, 6.34, 8.47], [6.7, 0.46, 6.62], [4.26, 7.08, 9.69]], "Si": [[10.41, 2.07, 5.79], [4.51, 3.85, 1.13], [0.65, 3.41, 3.38], [9.27, 3.38, 8.24], [5.81, 9.97, 9.69], [5.77, 6.04, 4.9], [8.48, 3.62, 1.86]], "Ti": [[10.41, 8.4, 5.8], [4.83, 6.83, 0.89], [7.84, 8.04, 4.48], [3.44, 4.13, 7.0], [2.1, 6.31, 2.13], [6.78, 9.77, 2.21], [10.08, 1.68, 10.55], [10.52, 6.65, 0.03], [5.0, 7.39, 7.92], [1.36, 0.42, 2.55], [2.7, 8.31, 9.59], [8.57, 6.77, 7.67], [3.37, 4.08, 4.18], [6.33, 4.58, 7.63], [7.6, 0.35, 5.09], [3.87, 9.65, 1.8], [1.59, 3.83, 9.84], [9.99, 8.3, 2.46], [10.16, 9.18, 9.14], [7.28, 5.72, 10.42], [6.87, 2.28, 9.95], [6.05, 2.01, 2.85]]}}, "density": {"method": "The volume that VASP's r²SCAN+rVV10 gave after the learned potential's quench.", "known_error": "It was 4% from the measured density (root mean square) in 45 oxide glasses and dense films.", "g_per_cm3": 4.22}, "thermal_conductivity": {"method": "Calculated by the harmonic theory of Allen and Feldman, in r²SCAN+rVV10 without spin, by our plane-wave PAW DFT code. That relaxed the cell's atoms again at its volume, to 0.003 eV/Å, and found its force constants by perturbation theory, at 500 eV and Γ. They were interpolated to 4×4×4 wavevectors, with the long-ranged forces of the Born charges. A mode's diffusivity sums its couplings to the others by the heat flux, and we gave that sum's delta function a Gaussian's standard deviation of 1.3 meV, which is four spacings of the lower half of the modes. The modes have Bose–Einstein statistics, and the structure is frozen at every temperature. Anharmonicity, the long free paths of sound waves, any electrons' heat and a film's interfaces are left out.", "known_error": "It usually reads low, and it failed its check on films. For about 55 bulk oxide glasses at room temperature, it gave a median 0.8 of the measured value, and 0.65 to 1.1 for eight in ten. About a quarter of those were measured as diffusivities, which we multiplied by our own heat capacities. For 19 oxide and nitride films the median was 0.8 too, but that range was 0.5 to 1.6, and it predicted the changes between one laboratory's films no better than assuming none. In–Zn and In–Ga–Zn oxides read 0.45 to 0.75, and no oxide of Hf or Zr could be checked. Other temperatures are nearly unchecked, and the cold values can be much lower still, as Si₃N₄'s was at 100 K.", "at_300_k_w_per_m_k": 0.957, "along_x_y_and_z_at_300_k_w_per_m_k": [0.982, 0.925, 0.962], "by_temperature_w_per_m_k": {"100 K": 0.425, "150 K": 0.62, "200 K": 0.766, "250 K": 0.876, "300 K": 0.957, "400 K": 1.06, "500 K": 1.13, "600 K": 1.16}}, "dielectric_response": {"method": "Perturbation theory in r²SCAN+rVV10 by our DFT code, on a shifted 2×2×2 mesh, with the ions' part from the harmonic modes at Γ. One soft mode can dominate that part in a cell.", "known_error": "These weren't themselves checked against measurements. In 356 oxide cells both constants were a median 2% above those of a method in VASP, whose static constant erred by about 25% against measured oxides. That one was 1.6 to 1.8 times too high for five of nine films with much La or Zr, and only 0.4 to 0.6 of the four highest measured constants, those of Nb₂O₅, SrTa₂O₆, LaLuO₃ and a bismuth borate.", "electronic_dielectric_constant": 4.43, "static_dielectric_constant": 18.9, "mean_born_charges_e": {"Hf": 5.34, "O": -2.36, "Si": 3.91, "Ti": 4.85}}, "run_times": ["r²SCAN+rVV10 relaxation, perturbation theory with a field and Allen–Feldman sums in our DFT code (99 atoms): 545 s on 16 vCPUs (AMD EPYC)."]}